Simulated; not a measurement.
{"formula": "Ni(IO3)2·4H2O", "space_group": "P2_1/c", "property": "relaxed structure and formation energy", "method": {"name": "r²SCAN+rVV10", "program": "dft", "known_error": "On molecular and organic crystals with hydrogen in our tests, none with a Hubbard U, it put 14 formation energies 0.1 eV per atom below their measured enthalpies, and made volumes 5% too small, on average. Its competing phases and elements may have used any of our builds. Put on one zero, their energies agreed within 0.13 meV per atom in nine of ten, but about one magnetic run in fifty ended in another state."}, "notes": ["The values with spin–orbit coupling rest on a further run, with no atom moved and the spins started along c. All the others leave it out.", "The hull is built from a list of measured and predicted phases of these elements, in the same method. Most of those were relaxed by a learned potential and then loosely by DFT, which in a few left the potential's cell as it was.", "In our tests the cohesive energies of 22 transition metals missed by 0.4 eV per atom on average, and a compound carries its elements' errors in proportion.", "The formation energy leaves out zero-point energy, which matters with so much hydrogen.", "The cohesive energy is relative to free atoms, and not to free molecules.", "A label such as H1 counts that element's sites, in the structure's order.", "Our list of phases has no other structure of this formula, so none was compared.", "Without a U, the gap in r²SCAN+rVV10 of a compound with moments on an open d shell can be several times too narrow.", "r²SCAN+rVV10 can choose the wrong magnetic order, or give one to a crystal that really has none."], "caution": "Some of these results are doubtful; see the notes after them.", "values": {"formation_energy_eV_per_atom": -0.864, "energy_above_hull_meV_per_atom": 0, "cohesive_energy_eV_per_atom": 3.48, "band_gap_eV": 3.11, "gap_is_direct": true, "least_direct_gap_eV": 3.11, "density_g_per_cm3": 3.73, "volume_Å3_per_atom": 10.19, "magnetic_order": "ferromagnetic", "kind_of_order_is_decided_in_this_method": false, "net_moment_μB_per_formula_unit": 2.0, "formation_energy_with_spin_orbit_eV_per_atom": -0.858, "band_gap_with_spin_orbit_eV": 3.03, "dimensions_of_bonding": 0, "is_polar": false, "nearest_neighbours_Å": {"H–O": 0.98, "I–O": 1.81, "Ni–O": 2.01}, "neighbours": {"Ni": "6 O (2 at 2.01, 2 at 2.04 and 2 at 2.08 Å) [NiO₆ octahedron, angles 84 to 96°]", "H1 and H4": "1 O at 0.99 Å, facing 1 O at 1.67 to 1.73 Å (O–H···O 167 to 172°)", "H2 and H3": "1 O at 0.98 Å, facing 1 O at 1.77 to 1.85 Å (O–H···O 161 to 166°)", "I": "3 O (1 at 1.81 and 2 at 1.83 Å) [IO₃ trigonal pyramid]", "O1 and O3": "2 H at 0.98 to 0.99 Å (107 to 109° apart) and 1 Ni at 2.01 to 2.08 Å", "O2": "1 H at 1.67 Å (bonded to another atom), 1 I at 1.83 Å and 1 Ni at 2.04 Å (I–O–Ni 122°)", "O4 and O5": "1 H at 1.73 to 1.77 Å (bonded to another atom) and 1 I at 1.81 to 1.83 Å"}, "lowest_mixture_of_other_formulas": [{"formula": "Ni(IO3)2·2H2O", "space_group": "Pbca", "share_of_atoms": 0.714, "formation_energy_eV_per_atom": -0.78, "structure_is_from": "the Materials Project"}, {"formula": "H2O", "space_group": "R-3", "share_of_atoms": 0.286, "formation_energy_eV_per_atom": -1.067, "structure_is_from": "the Materials Project"}], "energy_above_that_mixture_meV_per_atom": -2}, "measured": ["Measured at an unlisted temperature: a = 8.227 Å, b = 6.565 Å, c = 8.489 Å and β = 100.10° (Elemans and Verschoor, Journal of Inorganic and Nuclear Chemistry 35, 3183, 1973; COD 4031196). The relaxed volume is 5.2% smaller. In the measured cell, the relaxed fractional coordinates put every atom but H within 0.10 Å of its measured place, and every H within 0.28 Å. A measured place of H is often rough, above all where it was found with X-rays, which hardly see H and put it too near the atom that it is bonded to.", "Measured on Ni(IO3)2(H2O)4 (phase not stated): formation enthalpy -1681 kJ/mol, or -0.8296 eV/atom.", "Measured on Ni(IO3)2(H2O)4 (phase not stated): formation enthalpy -1681 kJ/mol.", "Measured on Ni(IO3)2(H2O)4 (phase not stated): formation enthalpy -401.7 kcal/mol, or -0.8295 eV/atom (298 K).", "Measured: volume 10.75 Å³/atom (diffraction)."], "structure": {"cell": {"a": 8.178, "b": 6.336, "c": 8.384, "beta": 99.84}, "sites": [["Ni", "2a", 0, 0, 0], ["H", "4e", -0.0087, 0.1224, 0.6934], ["H", "4e", 0.1586, 0.0054, 0.7629], ["H", "4e", 0.2585, 0.1182, 0.2267], ["H", "4e", 0.2714, 0.2247, 0.0563], ["I", "4e", 0.3399, 0.6873, 0.033], ["O", "4e", 0.0706, 0.0937, 0.7935], ["O", "4e", 0.1147, 0.7169, 0.9803], ["O", "4e", 0.2349, 0.0977, 0.109], ["O", "4e", 0.3414, 0.0761, 0.4432], ["O", "4e", 0.3502, 0.6149, 0.2435]], "relaxed_in": "r²SCAN+rVV10", "before_relaxation": {"source": "a measured one from the Crystallography Open Database", "space_group": "P2_1/c", "cell": {"a": 8.227, "b": 6.565, "c": 8.489, "beta": 100.1}, "sites": [["Ni", "2a", 0, 0, 0], ["H", "4e", 0.004, 0.105, 0.723], ["H", "4e", 0.139, 0.006, 0.756], ["H", "4e", 0.256, 0.12, 0.201], ["H", "4e", 0.261, 0.189, 0.048], ["I", "4e", 0.3366, 0.6828, 0.0331], ["O", "4e", 0.0644, 0.0813, 0.7917], ["O", "4e", 0.1151, 0.7232, 0.9813], ["O", "4e", 0.2325, 0.1029, 0.1062], ["O", "4e", 0.3366, 0.0687, 0.4451], ["O", "4e", 0.3482, 0.6201, 0.24]]}}, "notes_on_the_results": {"notes": ["DFT reaches this structure both by itself and after a learned potential has taken the relaxation's first steps. No distortion of lower symmetry was looked for, except any that an order of spins or orbitals brings, so the crystal may be unstable against one.", "The lowest orders that were compared lie within 1 meV per magnetic atom of each other, so in this method the crystal would order only below about 10 K, if at all, unless other pairs of spins couple more strongly.", "Its volume ends 5% smaller than in the measured structure from which it began. The calculation leaves out thermal and zero-point expansion.", "Through its 6 O, Ni shares corners with 2 I. Through its 3 O, I shares a corner with 1 Ni.", "The strongest bonds, judged by their lengths, form separate NiH₈I₂O₁₀ groups, and the shortest contact between those is H–O at 1.67 Å. Between atoms other than H it is O–O at 2.64 Å.", "The formation energy is relative to ferromagnetic fcc Ni, H₂ molecules, solid I₂ and O₂ molecules.", "The relaxed crystal is itself among the listed phases, one from the Materials Project, and the Materials Project or the COD lists a sample in its space group.", "The magnetic order is undecided, since the lowest states are too close to rank with confidence.", "The band gap is direct, at the zone-boundary point k = (0.5, 0, 0). Both edges of the gap belong to the minority spin. The valence bands are as high at Γ, to within 0.01 eV. Here k is in the reciprocal axes of the conventional cell."]}, "run_times": {"relaxation_and_ground_state": ["The learned potential PET-OMat, first guess at the structure, which DFT may not use (42 atoms): 16 s on 4 vCPUs (AMD EPYC).", "r²SCAN+rVV10 single point, 13 runs: from 7 s (42 atoms, 24 k-points, light settings) to 44 s (84 atoms, 12 k-points, spin-polarised, light settings) on 16 vCPUs, summing to 2.9 min.", "r²SCAN+rVV10 relaxation, 6 runs (spin-polarised): from 25 s (42 atoms, 90 k-points, 2 steps) to 65 s (84 atoms, 45 k-points, 2 steps) on 16 vCPUs, summing to 3.7 min.", "r²SCAN+rVV10 single point with band energies, 3 runs (42 atoms, spin-polarised): from 12 s (18 k-points, bands at 20 k-points) to 40 s (90 k-points, bands at 76 k-points) on 16 vCPUs (AMD EPYC), summing to 80 s.", "r²SCAN+rVV10+SOC single point with band energies (42 atoms, 18 k-points, bands at 20 k-points): 33 s on 16 vCPUs (AMD EPYC).", "Together these used 2.3 vCPU-hours."]}}